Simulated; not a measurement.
{"material": "amorphous Ge₂₄Si₁₀Te₆₆", "family": "chalcogenide glasses", "design": {"Ge": 24, "As": 0, "Sb": 0, "Si": 10, "Ga": 0, "chalcogens": {"Te": 100}}, "nominal_atomic_percent": {"Ge": 24, "Si": 10, "Te": 66.0}, "method": "A learned potential (a NEP fitted to r²SCAN-D3) cooled 16 melts of about 400 atoms from 1400 K at 0.5 K/ps in LAMMPS. The melts were cooled under 0.1 GPa, which was then released. The densities and neighbours are the potential's, at 300 K, over the 16 that stayed amorphous. The mean coordination counts an atom's neighbours, which lie within 1.18 times the sum of the covalent radii. The neighbours are counted in the same way. The rest are means over small cells, which the potential quenched faster. r²SCAN-D3 in the DFT code relaxed the atoms without spin, in a cell whose volume the potential had set, and HSE06 was run on the result. A gap lies between a cell's highest filled and lowest empty levels at Γ. The gap without tail states leaves about four orbitals per hundred atoms out of each band. The formation energy is from the elements' crystals, with no correction. The quench is many orders of magnitude faster than any real melt's, and the glass has no hydrogen or pores, so a deposited film may be denser or lighter. This composition may crystallise or unmix when it is really melted. In tests r²SCAN-D3 lowered the potential's resting cells by 20 to 75 meV/atom, so the potential's structures are approximate.", "check_against_measurements": {"summary": "This method's density was compared with 44 bulk chalcogenide glasses. It was 5% low on average and 12% low at worst, and a change between any two was off by 4.4% (root mean square). Between like glasses of one series it did no better than keeping the volume of an atom constant. The error follows the composition, for a reason that is unchecked. Ge–As–Se glasses with at most 25% Ge and at least 60% Se were 6 to 10% too light and GeS₂ 12%, while selenides with 33 to 40% Ge were within 2%, glasses with Ga within about 3%, and tellurides 0 to 5% too light. The number density is the same quantity over the known mean mass, so it has the same errors. No deposited film was compared, and nor was any gap, formation energy or coordination number.", "properties": {"density": {"bar": "met", "least_change_taken_as_resolved": "13%"}, "number density": {"bar": "met", "least_change_taken_as_resolved": "13%"}}}, "density_g_per_cm3": {"mean": 4.99, "standard_error": 0.011}, "atoms_per_nm3": {"mean": 28.768, "standard_error": 0.061}, "mean_coordination": {"mean": 2.74, "standard_error": 0.004}, "formation_energy_ev_per_atom": {"mean": 0.04, "standard_error": 0.004}, "r2scan_gap_ev": {"mean": 0.513, "standard_error": 0.057}, "r2scan_gap_without_tail_states_ev": {"mean": 1.023, "standard_error": 0.042}, "hse06_gap_ev": {"mean": 0.811, "standard_error": 0.071}, "hse06_gap_without_tail_states_ev": {"mean": 1.375, "standard_error": 0.047}, "each_glass_density_g_per_cm3": [4.972, 4.93, 5.057, 4.983, 4.956, 5.007, 4.994, 4.972, 4.995, 4.932, 4.954, 4.961, 5.023, 5.06, 5.059, 4.985], "neighbours": {"Ge": {"Ge": {"number": 0.309, "distance_angstrom": 2.555}, "Si": {"number": 0.062, "distance_angstrom": 2.433}, "Te": {"number": 3.391, "distance_angstrom": 2.693}}, "Si": {"Ge": {"number": 0.148, "distance_angstrom": 2.433}, "Si": {"number": 0.188, "distance_angstrom": 2.349}, "Te": {"number": 3.664, "distance_angstrom": 2.537}}, "Te": {"Ge": {"number": 1.233, "distance_angstrom": 2.693}, "Si": {"number": 0.555, "distance_angstrom": 2.537}, "Te": {"number": 0.39, "distance_angstrom": 2.885}}}, "small_cells": {"asked": 6, "relaxed": 6, "with_hse06": 6, "whose_relaxation_ended_early": 0, "with_crystalline_order": 0}, "run_times": ["a learned potential's quench at 0.5 K/ps in LAMMPS, 4 melts to a run, 4 runs (400 atoms): 3,980 to 5,768 s each on 4 vCPUs (AMD EPYC, Intel Xeon).", "a learned potential's quench of 6 small cells in LAMMPS (80 atoms): 169 s on 4 vCPUs (AMD EPYC).", "r²SCAN-D3 relaxation, 6 runs (79 to 80 atoms): 92 to 521 s each on 16 vCPUs (AMD EPYC, Intel Xeon).", "r²SCAN-D3 single point, 6 runs (79 to 80 atoms): 9 to 27 s each on 16 vCPUs (AMD EPYC, Intel Xeon).", "HSE06 single point, 6 runs (79 to 80 atoms): 30 to 50 s each on 16 vCPUs (AMD EPYC, Intel Xeon)."]}